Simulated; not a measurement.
{"formula": "ZnGeP2", "space_group": "I-42d", "property": "an insulator's quasiparticle gap, as photoemission measures it", "method": {"name": "G₀W₀, starting from the crystal as relaxed in r²SCAN", "program": "dft", "settings": {"start": "r²SCAN"}, "as_run": ["G₀W₀ from r²SCAN, by the DFT code, on the structure that r²SCAN relaxed in the DFT code, with the screening's full dependence on frequency and without spin–orbit coupling or phonons."], "by_quantity": ["band gap, least direct gap: G₀W₀ from r²SCAN"], "in_general": "One step of many-body perturbation theory corrects a starting functional's band edges for screened exchange and correlation. Excitons, phonons and spin–orbit coupling, which usually lower absorption edges, are left out. Started from r²SCAN it averaged 0.1 eV above 24 simple solids' measured gaps, and started from HSE06 0.3, scattering by 0.2. From r²SCAN, shallow filled d levels left gaps too narrow, by 1.4 eV in CuCl and 0.5 in ZnO, probably partly because our basis is incomplete. The DFT code calculates the quasiparticle levels. Our own scripts extrapolate them in plane waves and k-points, interpolate the corrections onto the crystal's denser bands, and for heavy atoms may estimate spin–orbit coupling from its effect in r²SCAN."}, "notes": ["G₀W₀ from r²SCAN, by the DFT code, on the structure that r²SCAN relaxed in the DFT code, with the screening's full dependence on frequency and without spin–orbit coupling or phonons."], "caution": "Some of these results are doubtful; see the notes after them.", "values": {"band_gap_by_G₀W₀_from_r²SCAN_in_eV": 1.99, "least_direct_gap_by_G₀W₀_from_r²SCAN_in_eV": 2.1, "excess_of_the_least_direct_gap_over_the_band_gap_by_G₀W₀_from_r²SCAN_in_eV": 0.11}, "structure": {"cell": {"a": 5.447, "c": 10.73}, "sites": [["Zn", "4a", 0, 0, 0], ["Ge", "4b", 0, 0, 0.5], ["P", "8d", 0.2542, 0.25, 0.125]], "relaxed_in": "r²SCAN", "starting_structure": "a measured one from the Crystallography Open Database"}, "notes_on_the_results": {"notes": ["Band gap by G₀W₀: 1.99 eV, indirect, from Γ to a point near k = (0.14, 0, 1). The least direct gap is 2.10 eV, at Γ. Here k is in the reciprocal axes of the conventional cell.", "In r²SCAN, G₀W₀'s two edge states lie 1.43 eV apart. With bare exact exchange in place of r²SCAN's exchange and correlation they would lie 6.8 eV apart, so screening takes back 4.8 eV. The quasiparticles' weights Z are 0.77 at the top and 0.79 at the bottom.", "Convergence: 108 k-points, with the screening and the empty bands cut off at 100 eV, give an unconverged 1.90 eV. Extrapolating the mesh, from 32 and 108 points, changes that by +0.01 eV. Extrapolating the basis, by runs with harder PAW files and cutoffs of up to 260 eV on a coarser mesh, and by a remainder that is fitted to higher cutoffs in small cells, changes it by +0.08 eV. An edge lies between the mesh's points, where the correction is interpolated. The numerical error is about ±0.06 eV, mostly from the basis.", "Spin–orbit coupling changes r²SCAN's gap by under 0.02 eV."], "on_the_method": {"caveats": ["An edge lies between the mesh's points, where the correction is interpolated. The numerical error is about ±0.06 eV, mostly from the basis."], "uncertainty_of_the_calculation": {"band gap": "0.06 eV"}}}, "run_times": {"this_calculation": ["G₀W₀@r²SCAN quasiparticle energies with their ground state, 5 runs (8 atoms): from 15 s (4 k-points, 397 bands, 100 eV screening cutoff) to 5.5 min (32 k-points, 397 bands, 100 eV screening cutoff) on 4 vCPUs (Intel Xeon), summing to 14 min.", "G₀W₀@r²SCAN quasiparticle energies with their ground state (8 atoms, 108 k-points, 397 bands, 100 eV screening cutoff): 6.6 min on 16 vCPUs (Intel Xeon).", "r²SCAN single point with band energies, 2 runs (8 atoms, 75 k-points): 5 s (bands at 22 k-points) and 5 s (bands at 2 k-points) on 4 vCPUs (Intel Xeon).", "r²SCAN+SOC single point with band energies (8 atoms, 75 k-points, with a search for the band edges over many further k-points): 5 s on one H100 GPU.", "Together these used 2.7 vCPU-hours and 5 s of an H100."]}}